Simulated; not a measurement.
{"formula": "Li3NbO4", "space_group": "I-43m", "property": "point defect", "of": {"defect": "Nb on Li's site"}, "method": {"name": "DD-RSH-CAM supercell at one k-point, with the atoms relaxed from where r²SCAN left them after a search in PBEsol, and corrected for its size, with r²SCAN's changes of energy in a larger supercell of 256 atoms", "program": "VASP 6.6.1, with our DFT code for the band gap and the permittivities, and pydefect 0.10.1 for the correction", "known_error": "This sort of defect wasn't checked systematically, but donors' levels deeper than 0.1 eV were 0.4 eV from measured ones on average, and anion vacancies' 0.2 eV; those tests had no larger supercell and no relaxation in the hybrid."}, "notes": ["Where Nb has a partly filled d or f shell, its levels are less sure, since its starting structures and spins come from semilocal functionals, and a hybrid too can misplace such a shell.", "Each charge's spin was chosen at a k-point that splits degenerate levels, and in PBEsol unless another came close there, so a higher one may be the true one. Only the nearest neighbours are listed, so longer bonds may be left out.", "The remaining notes are on the crystal's structure and ground state.", "In a wide-gap oxide of Ti, V, Nb, Ta, Mo or W, the gap in r²SCAN is typically 0 to 15% below the measured edge of absorption, by our tests."], "caution": "Some of these results are doubtful; see the notes after them.", "values": {"host_band_gap_eV": 7.37, "stable_charges": null, "transition_levels": [{"charges": "+4/+3", "above_valence_band_eV": 4.04, "below_conduction_band_eV": 3.33}, {"charges": "+3/+2", "above_valence_band_eV": 4.23, "below_conduction_band_eV": 3.14}, {"charges": "+2/+1", "above_valence_band_eV": 4.97, "below_conduction_band_eV": 2.4}, {"charges": "+1/-1", "above_valence_band_eV": null, "below_conduction_band_eV": null}, {"charges": "-1/-2", "above_valence_band_eV": 6.01, "below_conduction_band_eV": 1.36}, {"charges": "-2/-3", "above_valence_band_eV": 6.1, "below_conduction_band_eV": 1.27}, {"charges": "-3/-4", "above_valence_band_eV": 6.42, "below_conduction_band_eV": 0.95}], "capture_of_a_carrier": {"charge_before": 3, "captures": "hole", "zero_phonon_line_eV": 4.04, "relaxation_energy_eV": 1.38, "mean_phonon_energy_meV": 77, "huang_rhys_factor": 17.8, "classical_barrier_to_nonradiative_capture_eV": 1.28, "emission_peak_if_radiative_eV": 2.66, "emission_width_at_300_K_eV": 0.81}}, "structure": {"cell": {"a": 8.397}, "sites": [["Li", "24g", 0.1211, 0.1211, 0.3937], ["Nb", "8c", 0.3594, 0.3594, 0.3594], ["O", "8c", 0.1134, 0.1134, 0.1134], ["O", "24g", 0.123, 0.123, 0.6372]], "relaxed_in": "r²SCAN", "starting_structure": "a measured one from the Crystallography Open Database"}, "ground_state": {"method": "r²SCAN", "program": "our DFT code", "energy_above_hull_meV_per_atom": 0, "magnetic_order": "none"}, "notes_on_the_results": {"notes": ["Charges from +4 to −4 were calculated, in a supercell of 128 atoms whose images lie 11.9 Å apart. There, at one mean-value k-point, away from Γ, VASP relaxed 63 defect structures with PBEsol, and then, with r²SCAN, the best at each charge that the defect held. A relaxation stops, often at its first step in the second functional, once it is predicted to gain under 4 meV more in the first or 8 meV in the second, and that gain is counted. One that runs out of steps may have up to 50 meV left. The size correction (after Kumagai and Oba) uses a static permittivity of 17.3.", "VASP then relaxed the perfect cell and nine of the defect's structures in DD-RSH-CAM, on the same lattice. The perfect cell's atoms moved by up to 0.04 Å, which gained 0.83 eV, and the defect's structures were given the same moves beforehand. The valence-band top is the perfect cell's highest level, moved by r²SCAN's step from its k-point to the true top. The gap of 7.37 eV is DD-RSH-CAM's by our DFT code on r²SCAN's structure, plus the 0.30 eV by which relaxing widened it at the cell's k-point. DD-RSH-CAM's share of exact exchange falls from 100% at short range to 27% at long range, which is the inverse of the crystal's electronic permittivity, and is half way between at 0.3 Å. Where a band edge is made of d levels whose shell isn't full, DD-RSH-CAM's gap can be far too wide: by 1 to 3 eV in the monoxides from MnO to NiO (Liu et al., 2020, J. Phys.: Condens. Matter 32, 015502). In our tests it is 0.7 eV too wide in TiO₂, whose shell is empty, and in LiCoO₂, whose cobalt has no moment, it is 6.5 eV where HSE06 gives 4.2.", "At a charge of 0 it was run only without spin, between two states that have spin. So a lower state there may have been missed, and the level that skips it isn't settled.", "With r²SCAN, VASP also relaxed the states that are stable or nearly so in a larger supercell, of 256 atoms whose images lie 14.5 Å apart, and corrected them likewise. That changed their energies by +0.10 eV at +4, +0.06 eV at +3, +0.03 eV at +2, −0.03 eV at +1, −0.01 eV at 0, 0.00 eV at −1, +0.02 eV at −2, +0.17 eV at −3 and +0.20 eV at −4. DD-RSH-CAM wasn't run in that cell, and its energies at those charges are given the same changes. A still larger cell might move a level by up to as much again, either way.", "As the Fermi level rises through the gap, the defect's charge seems to go from +4 to +3, then +2, then +1, then −1, then −2, then −3, then −4. (+4/+3) lies 4.04 eV above the valence-band top and 3.33 eV below the conduction-band bottom. (+3/+2) lies 4.23 eV above the valence-band top and 3.14 eV below the conduction-band bottom. (+2/+1) lies 4.97 eV above the valence-band top and 2.40 eV below the conduction-band bottom. (+1/−1) isn't settled, and came out 5.46 eV above the valence-band top and 1.91 eV below the conduction-band bottom. It takes more than one electron at once, but there the charge 0 lies 0.06 eV higher, so near that a negative U isn't shown. (−1/−2) lies 6.01 eV above the valence-band top and 1.36 eV below the conduction-band bottom. (−2/−3) lies 6.10 eV above the valence-band top and 1.27 eV below the conduction-band bottom. (−3/−4) lies 6.42 eV above the valence-band top and 0.95 eV below the conduction-band bottom.", "Counting from the valence-band top, the study from r²SCAN's energies, in HSE06's gap of 5.5 eV, has (+4/+3) at 3.00 eV; (+3/+2) at 3.20 eV; (+2/+1) at 3.99 eV; (+1/0) at 4.25 eV; (0/−1) at 4.39 eV; (−1/−2) at 4.66 eV; (−2/−3) at 5.38 eV; (−3/−4) at 5.40 eV. That puts (+4/+3) 2.51 eV, (+3/+2) 2.31 eV, (+2/+1) 1.52 eV, (+1/0) 1.26 eV, (0/−1) 1.12 eV, (−1/−2) 0.85 eV, (−2/−3) 0.13 eV and (−3/−4) 0.11 eV below HSE06's conduction-band bottom. Not all of that study's levels are settled.", "At a charge of +4, it has 6 O at 1.90 to 2.16 Å, where Li had 6 O at 2.05 to 2.40 Å. At a charge of +3, with one unpaired electron and 72% of the atoms' spin on one Nb, it has 6 O at 1.94 to 2.10 Å, where Li had 6 O at 2.05 to 2.40 Å. At a charge of +2, it has 6 O at 1.98 to 2.16 Å, where Li had 6 O at 2.05 to 2.40 Å, and lies 0.3 Å off the site. At a charge of +1, with one unpaired electron and 74% of the atoms' spin on one Nb, it has 6 O at 2.02 to 2.22 Å, where Li had 6 O at 2.05 to 2.40 Å, and lies 0.3 Å off the site. At a charge of −1, with one unpaired electron and 74% of the atoms' spin on one Nb, it has 6 O at 2.06 to 2.29 Å, where Li had 6 O at 2.05 to 2.40 Å, and lies 0.3 Å off the site.", "The defect's own relaxation in DD-RSH-CAM gained 0.14 eV at +4, 0.10 eV at +3, 0.10 eV at +2, 0.08 eV at +1, 0.12 eV at 0, 0.24 eV at −1, 0.18 eV at −2, 0.35 eV at −3 and 0.53 eV at −4.", "At a charge of +3 the defect can capture a hole from the valence-band top, which frees 4.04 eV. The atoms then move, by 1.9 amu^½ Å in mass-weighted distance, and give 1.38 eV to phonons, so the emission peaks at 2.66 eV. Of that relaxation, 0.42 eV is the correction for the cell's size, mostly for the ions' polarisation beyond it. The motion and its forces are only those within the cell. By the forces that set off that motion, the phonons' mean energy is 77 meV, and so the Huang–Rhys factor is 18. That makes the band 0.77 eV wide at half its height in the cold, and 0.81 eV at 300 K. The two states' parabolas cross 1.3 eV up, which is the classical barrier to capture without light. Any error in DD-RSH-CAM's gap passes into these energies. Stiff modes rule the phonons' mean energy, so the Huang–Rhys factor is a lower bound. This isn't the light of a transition within Nb's own d or f shells, which wasn't calculated. This hybrid's light wasn't checked against measurement.", "In r²SCAN another spin lay about as low at a charge of 0 and −4. The hybrid may not have been run with that spin, so such a charge may be more stable than it seems here.", "The charges +3 and −2 are stable by 0.10 eV at most, which is within this method's error, so they may not all be stable. In the study in r²SCAN, the last electron at a charge of −3 and −4 is bound hardly more deeply, if at all, than one that traps itself in the perfect crystal, which gains 0.64 eV with its self-interaction avoided. So it may belong or pass to the host, and those charges may not be stable."]}, "run_times": {"this_property": ["Our DFT code, r²SCAN DFPT permittivity and Born charges with their ground state (32 atoms, 32 k-points, further k-points of its own for the field's response): 14 s on 16 vCPUs (AMD EPYC).", "Our DFT code, RPA@r²SCAN dielectric matrix at one q-point with its ground state (32 atoms, 2 k-points, 1,235 empty bands, 150 eV screening cutoff): 16 s on 16 vCPUs (AMD EPYC).", "Our DFT code, DD-RSH-CAM single point (32 atoms, 3×3×3 k-mesh): 17 s on 16 vCPUs (AMD EPYC 9R45).", "Our DFT code, DD-RSH-CAM's screened stand-in single point with band energies (32 atoms, 3×3×3 k-mesh, bands at 3 k-points): 40 s on 16 vCPUs (AMD EPYC 9R45).", "Our DFT code, r²SCAN single point (32 atoms, 32 k-points): 11 s on 4 vCPUs (AMD EPYC).", "Our DFT code, HSE06 single point with band energies (32 atoms, 3×3×3 k-mesh, bands at 3 k-points): 59 s on 16 vCPUs (AMD EPYC).", "Our DFT code, r²SCAN single point with band energies (32 atoms, 4×4×4 k-mesh, bands at 4 k-points): 7 s on 4 vCPUs (AMD EPYC).", "Our DFT code, r²SCAN DFPT Γ-point phonons, permittivity and Born charges with their ground state (32 atoms, 32 k-points, further k-points of its own for the field's response): 29 s on 16 vCPUs (AMD EPYC).", "pydefect, finite-size charge corrections, 78 runs: 2 to 4 s each on 4 vCPUs, summing to 3.4 min.", "Its runs, timed or not, include those on the perfect crystal, and the semilocal search for the defect's structures."]}}